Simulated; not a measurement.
{"formula": "V12CoSn3", "space_group": "Pmmm", "property": "electric field gradients and quadrupole couplings", "method": {"name": "r²SCAN", "program": "dft", "known_error": "In our tests on 74 crystals, none a known magnet or with a U, 83 quadrupole couplings lay typically 10% from the measured ones, but small ones can be far off, and in four salts with nearly degenerate d orbitals Fe's Mössbauer splittings were mostly 1.6 to 3 times too large."}, "notes": ["The gradients are for atoms at rest. Vzz is the tensor's principal value of largest size. A coupling is the size of eQVzz/h, for the isotope's tabulated quadrupole moment Q (Stone, IAEA, INDC(NDS)-0833, 2021). A site's number counts its element's sites in the structure's order.", "Spin–orbit coupling is left out, which can move the gradients at and beside Sn. In our tests it moved some heavy elements' by next to nothing, and Bi's in Bi₂Se₃ by over half.", "The gradients are those of the magnetic state, whose order, uneven filling of the orbitals or slight distortion can give a site a gradient or an asymmetry that the structure's symmetry forbids. Where it makes a site's atoms differ, the largest is given. An NQR line leaves out the hyperfine field of that order, which would split it.", "The remaining notes are on the crystal's structure and ground state.", "r²SCAN puts the magnetic metals Cr, Fe and Co too low in energy beside many of their compounds, so one that has been made can seem unstable, most of all where that element is among its competing phases.", "r²SCAN can give a metal moments that are too large, or that the real one lacks, and can choose the wrong order."], "caution": "Some of these results are doubtful; see the notes after them.", "values": {"sites": {"V1": {"Vzz_1e21_V_per_m2": 0.67, "asymmetry": 0.8, "Vzz_axis": "at 90° to its shortest bond (to V)", "isotope": "51V", "quadrupole_coupling_size_MHz": 0.837, "highest_NQR_line_MHz": 0.167}, "V2": {"Vzz_1e21_V_per_m2": 0.54, "asymmetry": 0.18, "Vzz_axis": "along c", "isotope": "51V", "quadrupole_coupling_size_MHz": 0.675, "highest_NQR_line_MHz": 0.144}, "V3": {"Vzz_1e21_V_per_m2": 4.85, "asymmetry": 0.74, "Vzz_axis": "along c (towards a neighbouring V)", "isotope": "51V", "quadrupole_coupling_size_MHz": 6.09, "highest_NQR_line_MHz": 1.23}, "V4": {"Vzz_1e21_V_per_m2": -0.83, "asymmetry": 0.43, "Vzz_axis": "along c (towards a neighbouring V)", "isotope": "51V", "quadrupole_coupling_size_MHz": 1.04, "highest_NQR_line_MHz": 0.218}, "V5": {"Vzz_1e21_V_per_m2": -1.12, "asymmetry": 0.27, "Vzz_axis": "at 83° to its shortest bond (to V)", "isotope": "51V", "quadrupole_coupling_size_MHz": 1.41, "highest_NQR_line_MHz": 0.299}, "Co": {"Vzz_1e21_V_per_m2": -1.53, "asymmetry": 0.56, "isotope": "59Co", "quadrupole_coupling_size_MHz": 15.5, "highest_NQR_line_MHz": 3.22}, "Sn1": {"Vzz_1e21_V_per_m2": 5.5, "asymmetry": 0.1}, "Sn2": {"Vzz_1e21_V_per_m2": 1.59, "asymmetry": 0.04}}}, "structure": {"cell": {"a": 4.907, "b": 4.887, "c": 9.772}, "sites": [["V", "2m", 0, 0.2658, 0], ["V", "2n", 0, 0.2465, 0.5], ["V", "2s", 0.5, 0, 0.1131], ["V", "2s", 0.5, 0, 0.3676], ["V", "4x", 0.2588, 0.5, 0.2335], ["Co", "1f", 0.5, 0.5, 0], ["Sn", "1h", 0.5, 0.5, 0.5], ["Sn", "2q", 0, 0, 0.2471]], "relaxed_in": "r²SCAN", "starting_structure": "a guess, made by putting other elements into a known structure and scaling its cell"}, "ground_state": {"method": "r²SCAN", "program": "dft", "energy_above_hull_meV_per_atom": 63, "magnetic_order": "antiferromagnetic"}, "notes_on_the_results": {"notes": ["By Löwdin's projections, V3's d orbitals hold 4.06 electrons, and dxy + dx²−y² − (dxz + dyz)/2 − dz² is −0.22, with z along the axis of Vzz; V4's d orbitals hold 4.02 electrons, and dxy + dx²−y² − (dxz + dyz)/2 − dz² is −0.02, with z along the axis of Vzz; V5's d orbitals hold 4.03 electrons, and dxy + dx²−y² − (dxz + dyz)/2 − dz² is +0.04, with z along the axis of Vzz. These counts move charge from anions to cations, so they compare only between sites with like neighbours, and to about 0.03 electron. A positive imbalance makes Vzz more positive, but uneven p orbitals, which aren't counted, often outweigh it.", "At Co, Sn1 and Sn2, a coarser mesh of k-points may change the gradient by up to a quarter, or by 0.04 × 10²¹ V/m² where it is small.", "The remaining notes are on the crystal's structure and ground state.", "In its magnetic order, a distortion shifts atoms by up to 0.02 Å, which is averaged out in the structure that is given."]}, "run_times": {"this_property": ["r²SCAN single point with electric field gradients, 2 runs (32 atoms, spin-polarised): 3.7 min (224 k-points) and 4.0 min (144 k-points) on 16 vCPUs (AMD EPYC).", "r²SCAN single point (32 atoms, 192 k-points, spin-polarised): 4.5 min on 16 vCPUs (AMD EPYC).", "Together these used 3.2 vCPU-hours."]}}